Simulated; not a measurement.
{"formula": "C9H16B9CoP2", "space_group": "P-1", "property": "band gap under pressure", "method": {"name": "r²SCAN+rVV10, from cells of slightly less and more volume with the shape and atoms relaxed, at 0 K", "program": "dft", "known_error": "In our tests of r²SCAN on nine mostly stiff crystals without moments, the gap's dE/d ln V was on average 1.0 eV from the measured one and its dE/dP 7 meV per GPa, though a soft crystal's error per GPa can be many times that."}, "notes": ["Its molecules, chains or layers are only weakly bound to one another, so the modulus, and any slope per GPa, is rough."], "caution": "The crystal's structure or ground state is in some doubt; see the notes after the results.", "values": {"gap_slope_with_pressure_meV_per_GPa": -113, "gap_slope_with_log_volume_eV": 1.25, "least_direct_gap_slope_with_log_volume_eV": 1.43, "hydrostatic_bulk_modulus_GPa": 11.1}, "structure": {"cell": {"a": 7.082, "b": 9.096, "c": 11.712, "alpha": 75.49, "beta": 85.13, "gamma": 78.92}, "sites": [["Co", "2i", 0.1921, 0.4521, 0.2559], ["B", "2i", 0.0044, 0.1851, 0.8411], ["B", "2i", 0.0165, 0.6514, 0.2825], ["B", "2i", 0.0229, 0.6277, 0.1349], ["B", "2i", 0.1333, 0.8106, 0.28], ["B", "2i", 0.1558, 0.7731, 0.0418], ["B", "2i", 0.2186, 0.8814, 0.1336], ["B", "2i", 0.2518, 0.6198, 0.3382], ["B", "2i", 0.3803, 0.765, 0.2407], ["B", "2i", 0.3998, 0.7397, 0.0913], ["C", "2i", 0.0087, 0.6854, 0.7046], ["C", "2i", 0.0794, 0.316, 0.4], ["C", "2i", 0.1358, 0.256, 0.2182], ["C", "2i", 0.279, 0.2483, 0.3912], ["C", "2i", 0.3138, 0.2091, 0.2781], ["C", "2i", 0.3558, 0.8868, 0.6767], ["C", "2i", 0.3891, 0.844, 0.5668], ["C", "2i", 0.4325, 0.2229, 0.4677], ["C", "2i", 0.4992, 0.8597, 0.7546], ["P", "2i", 0.2885, 0.553, 0.068], ["P", "2i", 0.4677, 0.5464, 0.2287], ["H", "2i", 0.0084, 0.3585, 0.4736], ["H", "2i", 0.0818, 0.8946, 0.3448], ["H", "2i", 0.1024, 0.4113, 0.9064], ["H", "2i", 0.1225, 0.3675, 0.654], ["H", "2i", 0.1144, 0.2464, 0.1303], ["H", "2i", 0.1275, 0.827, 0.9399], ["H", "2i", 0.1542, 0.1, 0.8619], ["H", "2i", 0.1576, 0.6402, 0.7249], ["H", "2i", 0.2319, 1.0126, 0.0927], ["H", "2i", 0.213, 0.9434, 0.6987], ["H", "2i", 0.2912, 0.5746, 0.4398], ["H", "2i", 0.2704, 0.8673, 0.5083], ["H", "2i", 0.407, 0.2533, 0.552], ["H", "2i", 0.4726, 0.8935, 0.8377], ["H", "2i", 0.4655, 0.2322, 0.9726], ["H", "2i", 0.5063, 0.8128, 0.2726]], "relaxed_in": "r²SCAN+rVV10", "starting_structure": "a measured one from the Crystallography Open Database"}, "ground_state": {"method": "r²SCAN+rVV10", "program": "dft", "energy_above_hull_meV_per_atom": 188, "band_gap_eV": 1.91, "magnetic_order": "none"}, "notes_on_the_results": {"notes": ["With 2% less and more volume (steps of 0.02 in ln V), and the shape and atoms relaxed, the pressure changes by +0.24 and −0.20 GPa, which is a bulk modulus of 11.1 GPa. Each 1% of volume changes a by 0.42%, b by 0.23% and c by 0.33%, and the angles too.", "The r²SCAN+rVV10 gap changes by −25 meV when squeezed and by +25 meV when stretched, so dE/d ln V is 1.25 eV and dE/dP is −113.4 meV per GPa.", "The least direct gap changes by −29 meV when squeezed and by +28 meV when stretched, so its dE/d ln V is 1.43 eV and its dE/dP is −129.0 meV per GPa.", "The remaining notes are on the crystal's structure and ground state.", "In our tests on crystals of molecules, so narrow a gap in r²SCAN+rVV10 was typically 40 to 50% narrower than HSE06's."]}, "run_times": {"this_property": ["r²SCAN+rVV10 relaxation in a fixed cell, 11 runs (74 atoms, 60 k-points): from 42 s (1 step) to 3.0 min (8 steps) on 16 vCPUs (Intel Xeon), summing to 22 min.", "r²SCAN+rVV10 single point with band energies, 3 runs (74 atoms, 18 k-points, bands at 39 k-points): 28 to 32 s each on 16 vCPUs (Intel Xeon), summing to 88 s.", "Together these used 6.4 vCPU-hours."]}}